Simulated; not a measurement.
{"formula": "Sb2O3", "space_group": "Pccn", "property": "electronic permittivity and Born charges", "method": {"name": "HSE06 perturbation theory, with the ions held, on the structure from r²SCAN", "program": "dft", "known_error": "In our tests of HSE06 on 19 crystals without moments, the electronic permittivity was typically 2% from the measured one, and at worst 35% too low."}, "notes": ["The indices and the reflectance, at normal incidence, hold well below the gap and above the vibrations, and the polarisability is by Clausius and Mossotti's relation. A single permittivity is a mean over directions, and the single index and the reflectance follow from the mean electronic permittivity. The principal indices are listed lowest first, and the birefringence is their spread.", "Tensors have x along a and y in the plane of a and b, and a Born tensor is that of the atom at its site's listed position, with a row for each direction of the field. An element's sites are numbered in the structure's order.", "The structure's stability wasn't tested in HSE06.", "The values leave out spin–orbit coupling.", "The remaining notes are on the crystal's structure and ground state.", "The gap in r²SCAN is typically 20 to 30% too narrow, by our tests."], "values": {"electronic_permittivity": 4.57, "refractive_index": 2.14, "principal_refractive_indices": [2.021, 2.185, 2.202], "birefringence": 0.181, "reflectance_below_the_gap": 0.131, "electronic_polarisability_Å3_per_formula_unit": 11.1, "electronic_permittivity_tensor": [[4.08, 0, 0], [0, 4.85, 0], [0, 0, 4.77]], "born_charges_e": [{"site": "Sb", "mean": 3.69, "tensor": [[3.0, 0.73, 0.07], [0.89, 4.28, -0.06], [0.4, -0.03, 3.8]]}, {"site": "O1", "mean": -2.6, "tensor": [[-1.86, -0.75, 0], [-1.34, -3.61, 0], [0, 0, -2.32]]}, {"site": "O2", "mean": -2.4, "tensor": [[-2.07, -0.76, 0.63], [-0.76, -2.48, -0.24], [1.46, -0.05, -2.64]]}]}, "measured": ["The measured refractive index is 2.18, for visible light polarised along a (quoted by the Handbook of Mineralogy). In this crystal's measurements the axes have been renamed where needed, so that they should be the calculated cell's. The papers may name them otherwise.", "The measured refractive index is 2.35, for visible light polarised along b (quoted by the Handbook of Mineralogy). In this crystal's measurements the axes have been renamed where needed, so that they should be the calculated cell's. The papers may name them otherwise.", "An index that is measured with visible or near-infrared light lies above its long-wavelength limit, and the more so the nearer the light is to the gap.", "Measured: refractive index 2.35 (valentinite, at 589 nm, anisotropic crystal).", "Measured: refractive index 2.35 (orthorhombic, at 589 nm).", "Measured: size of the birefringence 0.17 (valentinite, single crystal)."], "structure": {"cell": {"a": 5.029, "b": 12.519, "c": 5.438}, "sites": [["Sb", "8e", 0.0465, 0.1274, 0.1786], ["O", "4c", 0.25, 0.25, 0.0247], ["O", "8e", 0.152, 0.0592, 0.8567]], "relaxed_in": "r²SCAN", "starting_structure": "a measured one from the Crystallography Open Database"}, "ground_state": {"method": "r²SCAN", "program": "dft", "energy_above_hull_meV_per_atom": 0, "magnetic_order": "none"}, "run_times": {"this_property": ["HSE06 single point (20 atoms, 18 k-points): 19 s on 16 vCPUs (AMD EPYC).", "HSE06 DFPT permittivity and Born charges with their ground state (20 atoms, 18 k-points, further k-points of its own for the field's response): 82 s on 32 vCPUs (AMD EPYC).", "Together these used 49 vCPU-minutes."]}}